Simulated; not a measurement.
{"material": "amorphous SiO₂/largely crystalline HfO₂ with an oxide layer of Sc, at 10.9×10¹⁴ cations/cm²", "family": "thinner and thicker dipole layers between amorphous silica and largely crystalline hafnia", "design": {"dopant": "Sc", "codopant": null, "share": 50, "cations": 12}, "added_cations_1e14_per_cm2": {"Sc": 10.88}, "method": "Learned potentials made this structure. NEP89 quenched the two films, and PET-MAD relaxed them, and then, with every mass set to 25 u, melted the middle of the stack at 5000 K, held it at 3200 K for 4.5 ps, cooled it to 1400 K in 9 ps and then to 100 K, and relaxed it. r²SCAN at 500 eV (PAW, Γ point, dipole correction) then relaxed it for up to 12 steps, towards 0.12 eV/Å. Atoms tagged 0 stayed where the potentials put them, and those tagged 2 moved as one body. The undoped stacks' and crystalline oxides' values were calculated beforehand in the DFT code, with the same PAW files. A threshold shift is the vacuum step of a blank, which is the same stack with a layer of HfO₂, less this stack's. The blank's layer has as many cations as this one. What HSE06 adds to the blank is taken from a blank with eight. No cell was tested for whether bonds still join the silica to the hafnia.", "check_against_measurements": "At this dose the method failed its check. With La, Al and Y, mean shifts from the blank were 0.37 V off, where predicting no shift gives 0.29, though the three came out in the measured order. From the stack with no layer, which wasn't the check's zero, they were 0.20 V off. The measured values were interpolated or scaled from other doses, and the other elements and quantities are unchecked at this one. Measured with Sc alone, in other stacks: −0.05 V for a whole film of its oxide, with fixed charge taken out (Adachi et al., ECS Transactions 11(4), 157, 2007).", "limits": "There is no silicon channel, gate metal or fixed charge, and the layer was put at the interface by hand. The potentials have no explicit long-range electrostatics. PET-MAD's energies favour large dipoles more than r²SCAN's do, so it probably exaggerates differences between layers. The slab's free faces can set its gap. The melt's height is fixed by an assumed volume for each oxide, which the added thickness mostly repeats.", "note": "This is one small glass. Its step scatters from glass to glass by 0.6 to 1.2 V, depending on the layer, so only the mean of many is a prediction. A state's shares are as the DFT code divides it among the atoms, and another division would give other shares.", "zero_of_the_shifts": "The blank only adds HfO₂ to HfO₂, which should shift nothing, yet its vacuum step lies 0.41 ± 0.05 V from that of the stack with no layer, for an unknown cause. So the zero of these shifts is unsure by about that much, and those from the blank were mostly more negative than the measured ones. This layer's mean shift is negative from the blank and positive from the stack with no layer, so the calculation doesn't show which way it moves a threshold.", "threshold_shift_of_all_cells_V": {"mean": -0.152, "standard_error": 0.078, "cells": 127, "mean_from_the_stack_with_no_layer": 0.263}, "r2SCAN": {"vacuum_step_hafnia_less_silica_eV": -2.527, "slab_gap_eV": 3.776, "highest_filled_state_shares": {"O": 0.94, "Si": 0.03, "Hf": 0.0, "Sc": 0.03}, "lowest_empty_state_shares": {"O": 0.38, "Si": 0.0, "Hf": 0.59, "Sc": 0.03}, "threshold_shift_V": 1.174, "largest_force_left_eV_per_angstrom": 0.095, "dopants": {"Sc": {"effective_coordination_number": 5.1, "oxygen_bond_angstrom": 2.098, "share_of_its_oxygens_on_Si": 0.36, "share_of_its_oxygens_on_Hf": 0.67}}, "Si_O_Si_bridges": 40, "oxygens_on_one_Si": 16, "O_O_bonds": 0}, "structure_from_the_learned_potentials": {"cell_angstrom": [10.5, 10.5, 30.0], "elements": "O O O O Si Si O Si Si Si Si O O Si O O O O Si O O O Si O O O Si Si O Si Si Si Si O O O O Si O O O Si O Si O O O O Si O O O O O O Si Si O Si O O O O O Si O O O O Si O O Hf O O O O O O O O O O O O O O Hf O Hf O Hf O O Hf O O O O O Hf Hf O Hf O O O O O Hf O Hf Hf Hf O Hf O Hf O Hf O O O O O O Hf Hf Hf O Hf O O O Hf Hf Hf O O O O Hf Hf O Sc O O O O O Sc O O O Sc O Sc O Sc Sc O O O Sc Sc Sc Sc O O Sc O Sc O O", "tags": "111001101011111101001001001001000101011101111011100000110100111010100101112111121122211222112212121121212222222112221212121211122212112121121112111111111111111111111111111111", "positions_angstrom": [[1.76, 3.847, 11.255], [8.187, 4.93, 12.702], [2.956, 6.917, 13.122], [1.158, 9.436, 7.382], [10.282, 9.322, 8.188], [5.928, 2.267, 12.803], [5.369, 9.881, 10.126], [3.871, 9.848, 6.696], [1.579, 3.789, 12.88], [7.702, 5.45, 6.647], [4.034, 0.142, 9.583], [4.016, 6.82, 10.774], [1.363, 6.305, 10.849], [1.352, 9.268, 15.626], [8.679, 1.055, 16.25], [0.63, 5.03, 13.369], [6.388, 6.367, 6.448], [0.374, 10.45, 11.874], [8.786, 3.986, 9.041], [4.925, 8.612, 6.526], [10.286, 4.48, 9.497], [4.45, 1.598, 9.017], [5.206, 7.167, 7.209], [9.454, 8.384, 12.443], [5.641, 7.363, 8.774], [8.546, 9.056, 5.608], [7.679, 10.271, 15.951], [4.771, 2.083, 7.504], [7.656, 3.997, 5.913], [1.254, 4.871, 10.078], [1.164, 9.407, 5.77], [3.706, 4.853, 8.104], [9.131, 0.048, 6.011], [4.862, 4.894, 9.238], [3.899, 6.18, 7.169], [7.936, 3.699, 10.371], [9.299, 10.493, 7.641], [7.164, 4.578, 11.531], [3.746, 2.373, 16.229], [3.202, 5.76, 16.465], [9.624, 7.906, 7.727], [9.603, 9.549, 11.277], [2.223, 8.63, 11.377], [9.118, 8.462, 14.022], [6.257, 1.174, 11.675], [0.422, 7.996, 5.362], [2.853, 0.442, 10.676], [6.559, 5.973, 10.91], [5.308, 6.289, 9.958], [3.931, 3.467, 7.272], [6.352, 2.299, 7.372], [4.395, 0.877, 6.461], [0.125, 0.099, 5.304], [2.744, 9.601, 5.511], [0.057, 8.689, 14.806], [2.004, 10.165, 11.837], [9.46, 7.758, 6.092], [6.129, 2.795, 17.553], [7.792, 2.586, 6.718], [8.871, 6.288, 5.872], [5.733, 9.158, 12.567], [4.492, 1.906, 13.446], [8.129, 9.648, 14.499], [8.246, 1.367, 5.729], [6.386, 10.102, 11.406], [8.867, 2.793, 7.93], [1.242, 2.272, 13.299], [2.251, 5.004, 8.803], [7.91, 5.144, 8.253], [2.61, 7.087, 11.524], [3.472, 9.816, 8.284], [10.225, 9.247, 9.798], [2.024, 5.932, 19.453], [0.574, 9.383, 20.472], [1.55, 9.476, 24.693], [5.786, 9.584, 20.895], [3.578, 5.974, 20.973], [6.128, 4.547, 15.484], [6.217, 4.552, 19.691], [6.793, 5.978, 24.695], [3.243, 9.519, 20.844], [5.602, 6.244, 17.433], [1.865, 7.726, 22.876], [9.608, 9.481, 24.643], [9.604, 5.985, 24.65], [7.092, 2.236, 13.899], [0.736, 4.425, 19.009], [5.645, 0.728, 24.264], [4.395, 4.235, 22.683], [8.237, 5.982, 23.174], [3.327, 1.052, 18.923], [4.55, 7.929, 20.59], [4.395, 0.728, 22.678], [7.12, 4.23, 22.88], [4.099, 7.576, 16.884], [7.119, 0.73, 22.879], [7.903, 9.138, 17.118], [4.351, 5.988, 24.641], [8.577, 5.926, 20.897], [3.33, 4.187, 18.941], [5.649, 4.23, 24.267], [4.586, 0.729, 20.55], [7.119, 7.73, 22.882], [4.549, 4.066, 20.61], [1.868, 0.728, 22.876], [9.647, 0.73, 22.689], [9.607, 2.48, 24.644], [6.794, 9.48, 24.696], [1.865, 4.232, 22.87], [2.983, 9.478, 23.16], [4.352, 9.481, 24.633], [9.966, 0.648, 20.549], [1.832, 2.559, 19.08], [0.402, 0.728, 24.271], [9.646, 4.232, 22.69], [5.644, 7.729, 24.268], [3.263, 7.565, 18.955], [0.403, 4.229, 24.271], [0.751, 5.991, 21.01], [0.4, 7.727, 24.274], [8.54, 9.482, 21.052], [1.549, 5.975, 24.694], [8.686, 3.919, 18.834], [1.55, 2.482, 24.687], [8.704, 7.878, 19.072], [3.204, 2.493, 21.018], [7.193, 2.494, 19.31], [2.985, 5.98, 23.162], [8.235, 9.48, 23.172], [4.352, 2.48, 24.632], [9.809, 4.208, 20.58], [6.793, 2.479, 24.691], [3.823, 9.531, 17.43], [6.198, 0.404, 15.946], [8.237, 2.479, 23.17], [10.016, 7.658, 20.58], [2.984, 2.481, 23.158], [5.758, 2.366, 20.763], [8.492, 2.573, 21.057], [9.647, 7.727, 22.69], [6.18, 7.64, 19.496], [2.853, 1.826, 14.438], [7.308, 9.448, 19.406], [4.394, 7.728, 22.68], [9.346, 5.191, 14.19], [8.516, 7.071, 14.624], [1.571, 0.389, 15.522], [0.742, 9.25, 17.166], [2.786, 10.274, 13.289], [8.018, 9.937, 11.083], [4.686, 4.247, 16.828], [0.819, 2.733, 17.213], [0.319, 5.94, 16.016], [5.998, 0.57, 18.926], [7.289, 2.753, 15.69], [8.371, 6.077, 17.215], [10.02, 4.445, 17.172], [0.581, 7.161, 18.751], [6.788, 6.376, 15.798], [2.044, 5.905, 14.812], [2.784, 4.042, 14.01], [8.99, 3.822, 15.606], [0.522, 2.466, 20.639], [4.774, 0.891, 17.258], [2.148, 9.626, 18.906], [0.072, 0.965, 16.922], [7.364, 6.045, 18.996], [8.525, 0.771, 19.15], [5.9, 3.712, 12.056], [4.22, 8.594, 13.656], [5.258, 7.748, 15.226], [9.709, 7.619, 17.241], [0.789, 0.744, 18.84], [2.569, 8.21, 15.406]]}, "structure_after_r2SCAN": {"cell_angstrom": [10.5, 10.5, 30.0], "elements": "O O O O Si Si O Si Si Si Si O O Si O O O O Si O O O Si O O O Si Si O Si Si Si Si O O O O Si O O O Si O Si O O O O Si O O O O O O Si Si O Si O O O O O Si O O O O Si O O Hf O O O O O O O O O O O O O O Hf O Hf O Hf O O Hf O O O O O Hf Hf O Hf O O O O O Hf O Hf Hf Hf O Hf O Hf O Hf O O O O O O Hf Hf Hf O Hf O O O Hf Hf Hf O O O O Hf Hf O Sc O O O O O Sc O O O Sc O Sc O Sc Sc O O O Sc Sc Sc Sc O O Sc O Sc O O", "tags": "111001101011111101001001001001000101011101111011100000110100111010100101112111121122211222112212121121212222222112221212121211122212112121121112111111111111111111111111111111", "positions_angstrom": [[1.793, 3.827, 11.195], [8.128, 4.992, 12.718], [2.951, 6.945, 13.058], [1.158, 9.436, 7.382], [10.282, 9.322, 8.188], [5.943, 2.281, 12.694], [5.383, 9.864, 10.076], [3.871, 9.848, 6.696], [1.614, 3.789, 12.812], [7.702, 5.45, 6.647], [4.046, 0.141, 9.564], [4.012, 6.877, 10.748], [1.355, 6.302, 10.821], [1.417, 9.314, 15.525], [8.722, 1.129, 16.083], [0.686, 5.049, 13.266], [6.388, 6.367, 6.448], [0.375, 10.504, 11.845], [8.786, 3.986, 9.041], [4.925, 8.612, 6.526], [10.284, 4.471, 9.495], [4.45, 1.598, 9.017], [5.206, 7.167, 7.209], [9.513, 8.378, 12.351], [5.641, 7.363, 8.774], [8.546, 9.056, 5.608], [7.737, 10.343, 15.778], [4.771, 2.083, 7.504], [7.656, 3.997, 5.913], [1.25, 4.866, 10.053], [1.164, 9.407, 5.77], [3.706, 4.853, 8.104], [9.131, 0.048, 6.011], [4.848, 4.901, 9.254], [3.899, 6.18, 7.169], [7.948, 3.734, 10.39], [9.299, 10.493, 7.641], [7.146, 4.616, 11.516], [3.779, 2.427, 16.155], [3.238, 5.813, 16.378], [9.624, 7.906, 7.727], [9.624, 9.588, 11.234], [2.174, 8.649, 11.338], [9.179, 8.524, 13.918], [6.242, 1.221, 11.532], [0.422, 7.996, 5.362], [2.872, 0.452, 10.66], [6.55, 6.014, 10.907], [5.298, 6.303, 9.949], [3.931, 3.467, 7.272], [6.352, 2.299, 7.372], [4.395, 0.877, 6.461], [0.125, 0.099, 5.304], [2.744, 9.601, 5.511], [0.111, 8.748, 14.715], [1.996, 10.189, 11.797], [9.46, 7.758, 6.092], [6.221, 2.85, 17.396], [7.792, 2.586, 6.718], [8.871, 6.288, 5.872], [5.773, 9.224, 12.517], [4.539, 1.888, 13.39], [8.203, 9.732, 14.331], [8.246, 1.367, 5.729], [6.408, 10.142, 11.329], [8.867, 2.793, 7.93], [1.259, 2.288, 13.26], [2.251, 5.004, 8.803], [7.91, 5.144, 8.253], [2.59, 7.114, 11.465], [3.472, 9.816, 8.284], [10.26, 9.256, 9.788], [2.147, 5.977, 19.246], [0.726, 9.405, 20.25], [1.743, 9.541, 24.497], [5.938, 9.636, 20.71], [3.734, 6.035, 20.777], [6.143, 4.564, 15.318], [6.367, 4.605, 19.52], [6.986, 6.043, 24.5], [3.4, 9.595, 20.672], [5.681, 6.283, 17.265], [2.058, 7.791, 22.68], [9.801, 9.546, 24.447], [9.797, 6.05, 24.454], [7.154, 2.242, 13.736], [0.878, 4.456, 18.822], [5.838, 0.793, 24.068], [4.588, 4.3, 22.487], [8.43, 6.046, 22.978], [3.476, 1.108, 18.762], [4.676, 7.992, 20.396], [4.588, 0.793, 22.482], [7.313, 4.295, 22.684], [4.181, 7.616, 16.735], [7.312, 0.794, 22.684], [7.971, 9.218, 16.949], [4.544, 6.053, 24.445], [8.735, 5.985, 20.71], [3.476, 4.235, 18.748], [5.842, 4.295, 24.072], [4.756, 0.79, 20.369], [7.312, 7.795, 22.686], [4.695, 4.126, 20.417], [2.061, 0.793, 22.68], [9.84, 0.795, 22.494], [9.8, 2.544, 24.449], [6.986, 9.545, 24.5], [2.058, 4.297, 22.674], [3.176, 9.542, 22.964], [4.545, 9.546, 24.437], [10.131, 0.687, 20.349], [1.964, 2.611, 18.857], [0.595, 0.793, 24.075], [9.839, 4.297, 22.495], [5.837, 7.794, 24.072], [3.334, 7.65, 18.792], [0.596, 4.294, 24.076], [0.923, 6.052, 20.824], [0.593, 7.792, 24.078], [8.703, 9.549, 20.851], [1.742, 6.04, 24.498], [8.822, 3.976, 18.653], [1.742, 2.547, 24.491], [8.805, 7.929, 18.874], [3.374, 2.554, 20.838], [7.331, 2.552, 19.122], [3.178, 6.045, 22.967], [8.428, 9.545, 22.976], [4.545, 2.546, 24.436], [9.96, 4.255, 20.386], [6.986, 2.544, 24.496], [3.947, 9.587, 17.272], [6.25, 0.449, 15.757], [8.43, 2.544, 22.974], [10.152, 7.693, 20.355], [3.177, 2.546, 22.962], [5.916, 2.428, 20.577], [8.65, 2.632, 20.865], [9.84, 7.792, 22.494], [6.28, 7.715, 19.284], [2.891, 1.857, 14.369], [7.449, 9.506, 19.211], [4.587, 7.793, 22.484], [9.42, 5.275, 14.087], [8.579, 7.157, 14.553], [1.633, 0.435, 15.46], [0.817, 9.271, 17.062], [2.791, 10.282, 13.242], [8.045, 9.981, 11.056], [4.733, 4.286, 16.697], [0.866, 2.759, 17.038], [0.351, 6.003, 15.837], [6.156, 0.63, 18.75], [7.353, 2.812, 15.51], [8.425, 6.111, 17.026], [10.097, 4.486, 17.014], [0.625, 7.104, 18.528], [6.818, 6.387, 15.591], [2.097, 5.931, 14.7], [2.83, 4.051, 13.929], [9.054, 3.88, 15.46], [0.678, 2.519, 20.442], [4.89, 0.96, 17.111], [2.314, 9.715, 18.732], [0.091, 0.988, 16.814], [7.462, 6.116, 18.792], [8.708, 0.836, 18.936], [5.865, 3.753, 12.008], [4.24, 8.637, 13.537], [5.301, 7.758, 15.065], [9.772, 7.645, 17.017], [0.956, 0.796, 18.672], [2.626, 8.254, 15.317]]}, "run_times": ["melt and quench of 2 cells with the learned potential PET-MAD, 64 runs (174 atoms): 2,165 to 7,647 s each on 4 vCPUs (AMD EPYC, Intel Xeon).", "r²SCAN relaxation, 128 runs (174 atoms): 92 to 1,336 s each on 16 vCPUs (AMD EPYC, Intel Xeon).", "HSE06 single point, 4 runs (174 atoms): 486 to 856 s each on 16 vCPUs (AMD EPYC, Intel Xeon)."]}